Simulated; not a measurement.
{"formula": "MnPO4", "space_group": "Pnma", "property": "altermagnetism and spin splitting", "method": {"name": "r²SCAN+U (U = 1.7 eV on Mn)", "program": "dft", "known_error": "Its classing of a given order agreed with a second analysis for all 137 antiferromagnets in our tests, so it is as sure as the calculated order and structure."}, "notes": ["In the calculated order, spins are opposed in all of the Mn–Mn pairs at 3.89 Å and in none at 4.81 Å. The real crystal's pattern can be another.", "The remaining notes are on the crystal's structure and ground state.", "In our tests on oxides, the gap in r²SCAN with a U missed measured ones by 0.5 eV on average, and was about as often too wide as too narrow.", "r²SCAN+U can choose the wrong magnetic order, or give one to a crystal that really has none."], "structure": {"cell": {"a": 9.681, "b": 5.941, "c": 4.812}, "sites": [["Mn", "4c", 0.2134, 0.25, 0.0838], ["P", "4c", 0.4023, 0.25, 0.6012], ["O", "4c", 0.0583, 0.25, 0.8505], ["O", "4c", 0.3773, 0.25, 0.2872], ["O", "8d", 0.1673, 0.5476, 0.2477]], "relaxed_in": "r²SCAN+U (U = 1.7 eV on Mn)", "starting_structure": "a calculated one from the Open Quantum Materials Database"}, "values": {"is_altermagnet": false, "largest_spin_moment_within_a_sphere_μB": 3.3, "best_other_order_less_best_altermagnet_meV_per_magnetic_atom": -2.2}, "ground_state": {"method": "r²SCAN+U", "program": "dft", "energy_above_hull_meV_per_atom": 16, "magnetic_order": "antiferromagnetic"}, "notes_on_the_results": {"notes": ["It isn't an altermagnet, since an inversion takes one spin's atoms to the other's, which makes the two spins' bands the same at every k-point. Of the orders that were searched, the best altermagnet lies 2.2 meV per Mn higher. That compares the best order of each sort on the structure and k-points of the search's rougher runs, and so leaves out what each gains by relaxing.", "The remaining notes are on the crystal's structure and ground state.", "The crystal lies 16 meV per atom above another structure of this formula, one built by analogy with a form of MnAsO₄, in space group P2_1/c."]}}